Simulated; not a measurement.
{"formula": "Sm5Ga3", "space_group": "P4/ncc", "property": "electric field gradients and quadrupole couplings", "method": {"name": "r²SCAN", "program": "our DFT code", "known_error": "In our tests on 74 crystals, none a known magnet or with a U, 83 quadrupole couplings lay typically 10% from the measured ones, but small ones can be far off, and in four salts with nearly degenerate d orbitals Fe's Mössbauer splittings were mostly 1.6 to 3 times too large."}, "notes": ["The gradients are for atoms at rest. Vzz is the tensor's principal value of largest size. A coupling is the size of eQVzz/h, for the isotope's tabulated quadrupole moment Q (Stone, IAEA, INDC(NDS)-0833, 2021). A site's number counts its element's sites in the structure's order.", "The gradients are those of the magnetic state, whose order, uneven filling of the orbitals or slight distortion can give a site a gradient or an asymmetry that the structure's symmetry forbids. Where it makes a site's atoms differ, the largest is given. An NQR line leaves out the hyperfine field of that order, which would split it.", "In our tests on five metals of lanthanides with 4f in the core, each relaxed in both codes, our DFT code's and VASP's gradients at atoms other than the lanthanide and Pt differed by up to a quarter, and small ones and their asymmetries by more.", "Any hyperfine field from the 4f moments of Sm is left out.", "The remaining notes are on the crystal's structure and ground state.", "Sm is calculated as trivalent, with its 4f electrons held in the core, so their moment and levels are left out. Its PAW file is pslibrary's, regenerated with an added f projector that was set by agreement with VASP."], "caution": "Some of these results are doubtful; see the notes after them.", "structure": {"origin_choice": 2, "cell": {"a": 7.769, "c": 14.394}, "sites": [["Sm", "4c", 0.25, 0.25, 0.2208], ["Sm", "16g", 0.0649, 0.5922, 0.1037], ["Ga", "4c", 0.25, 0.25, 0.0059], ["Ga", "8f", 0.1305, 0.8695, 0.25]], "relaxed_in": "r²SCAN", "starting_structure": "a measured one from the Crystallography Open Database"}, "values": {"sites": {"Sm1": {"Vzz_1e21_V_per_m2": null}, "Sm2": {"Vzz_1e21_V_per_m2": null}, "Ga1": {"Vzz_1e21_V_per_m2": -0.68, "asymmetry": 0.0, "Vzz_axis": "along c (towards a neighbouring Sm)", "isotope": "69Ga", "quadrupole_coupling_size_MHz": 2.8, "highest_NQR_line_MHz": 1.4}, "Ga2": {"Vzz_1e21_V_per_m2": 3.22, "asymmetry": 0.43, "Vzz_axis": "at right angles to c (towards a neighbouring Ga)", "isotope": "69Ga", "quadrupole_coupling_size_MHz": 13.3, "highest_NQR_line_MHz": 6.87}}}, "ground_state": {"method": "r²SCAN", "program": "our DFT code", "energy_above_hull_meV_per_atom": 1, "magnetic_order_without_4f_moments": "ferromagnetic", "kind_of_order_is_decided_in_this_method": false}, "notes_on_the_results": {"notes": ["In 10²¹ V/m², Vzz comes out as +8.54 (asymmetry 0.00) at Sm1 and +4.84 (asymmetry 0.55) at Sm2. That isn't given as a value, since the 4f electrons are frozen as a round shell, which leaves out their own gradient.", "At Ga1, a coarser mesh of k-points changes the gradient by 5%.", "By Löwdin's projections, Ga1's p orbital along the axis of Vzz holds 0.91 electrons, and the two across it 0.90 each on average; Ga2's p orbital along the axis of Vzz holds 0.76 electrons, and the two across it 0.89 each on average. These counts move charge from anions to cations, so they compare only between sites with like neighbours, and to about 0.03 electron. In our tests an imbalance of under 0.2 electron followed the gradient poorly.", "The remaining notes are on the crystal's structure and ground state.", "The magnetic order is undecided, since a rougher run with opposed spins, which are slight within the atomic spheres, ended near or below parallel spins and wasn't followed up. DFT often gives a metal weak moments, outside its 4f shells, that the real one lacks, so this one's may not be real. In the real crystal, ordered 4f spins can induce such weak moments, and set their order."]}, "run_times": {"this_property": ["Our DFT code, r²SCAN single point with electric field gradients, 2 runs (32 atoms, spin-polarised): 1.9 min (64 k-points) and 2.7 min (128 k-points) on 16 vCPUs (AMD EPYC).", "Our DFT code, r²SCAN single point (32 atoms, 100 k-points, spin-polarised): 2.4 min on 16 vCPUs (AMD EPYC).", "Together these used 1.9 vCPU-hours."]}}